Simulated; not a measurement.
{"formula": "FeRh2B", "space_group": "Pnma", "property": "magnetic ground state among collinear orders", "method": {"name": "r²SCAN", "program": "dft", "known_error": "On metals of V to Ni other than oxides and halides in our tests, it told rightly whether a magnet has a net moment or is an antiferromagnet in 82 of 96, made strong magnets' net moments 14% too large on average, and gave moments to 13 of 22 that have no magnetic order. Its competing phases and elements may have used any of our builds. Put on one zero, their energies agreed within 0.13 meV per atom in nine of ten, but about one magnetic run in fifty ended in another state."}, "notes": ["The moments are spins alone, and a site's is that within a sphere whose radius is about 0.4 of its atom's shortest bond.", "Moments that are too large can reverse the polarisation's sign, as they do in iron.", "r²SCAN puts the magnetic metals Cr, Fe and Co too low in energy beside many of their compounds, so one that has been made can seem unstable, most of all where that element is among its competing phases.", "In our tests r²SCAN made most magnetic metals' net moments too large, a few by over half. A weak moment can be several times too large, and even a large one may not be real."], "caution": "Some of these results are doubtful; see the notes after them.", "structure": {"cell": {"a": 5.832, "b": 5.582, "c": 5.843}, "sites": [["Fe", "4c", 0.0061, 0.25, 0.0067], ["Rh", "8d", 0.1607, -0.001, 0.332], ["B", "4c", 0.1192, 0.25, 0.6187]], "relaxed_in": "r²SCAN", "starting_structure": "a calculated one from the Alexandria database"}, "values": {"magnetic_order": "ferromagnetic", "kind_of_order_is_decided_in_this_method": true, "net_moment_μB_per_formula_unit": 4.28, "magnetisation_T": 1.05, "site_moments_μB": {"Fe": 3.27, "Rh": 0.51, "B": -0.05}, "spin_polarisation_at_fermi_level_percent": -45, "list_of_orders": [{"order": "parallel spins", "energy_meV_per_magnetic_atom": 0}, {"order": "spins opposed in all of the Fe–Fe pairs at 2.79 Å, none at 4.07 Å and none at 5.84 Å", "energy_meV_per_magnetic_atom": 40}, {"order": "spins opposed in half of the Fe–Fe pairs at 2.79 Å, none at 4.07 Å and none at 5.84 Å", "energy_meV_per_magnetic_atom": 41}, {"order": "spins opposed in none of the Fe–Fe pairs at 2.79 Å, half at 4.07 Å and half at 5.84 Å", "energy_meV_per_magnetic_atom": 78}]}, "ground_state": {"method": "r²SCAN", "program": "dft", "energy_above_hull_meV_per_atom": 39}, "notes_on_the_results": {"notes": ["By their coarse meshes of k-points, the list's energies can be several meV off.", "The polarisation is averaged over about 0.1 eV, and is negative since it favours the minority spin.", "This is the lowest state found from 15 collinear starts. The list's distances and energies, per Fe, are from rougher runs with fewer k-points, on the structure relaxed from parallel spins. With the two compared states relaxed and with the full k-points, the best other state lies 27 meV per Fe higher. The list leaves out further states, from +79 up."]}}